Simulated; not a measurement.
{"formula": "NH4NiGa2(PO4)3·2H2O", "space_group": "C2/c", "property": "phonon spectrum", "method": {"name": "harmonic phonons by finite displacements in r²SCAN+U", "program": "Our DFT code for the forces and phonopy 4.13 for the interpolation, with our own scripts for the force constants and sums", "known_error": "In our tests of r²SCAN, 11 of 136 crystals with a measured structure had an imaginary mode, and in 7 crystals whose lowest mode was at 20i to 73i cm⁻¹, VASP's lay within 9 cm⁻¹ of it."}, "notes": ["The force constants are from frozen waves at 6 distinct wavevectors, on a superlattice that is at least 16 Å across.", "The LO–TO splitting is from Born charges and ε∞ found by perturbation theory in our DFT code with PBEsol+U, on the crystal as relaxed in PBEsol+U, with a U of 6.2 eV on Ni, so the longitudinal modes and the highest frequency are less sure than the rest.", "The optical frequencies at Γ are without the shift of the longitudinal modes.", "The zone's boundary is listed only where a wave doubles the cell.", "The dispersion's lines are in the reciprocal axes of the conventional cell, and run from Γ up to the wave that doubles the primitive cell. A point with * is interpolated, which is least sure for the lowest branches, and can make a real mode imaginary. At ζ = 0 the longitudinal modes have their shift for that direction. Only the lowest and the highest modes are listed, and … stands for the rest.", "A negative frequency is an imaginary one.", "Wavevectors q are in the reciprocal axes of the conventional cell.", "The remaining notes are on the crystal's structure and ground state.", "In our tests on oxides of divalent Mn or Ni, the gap in r²SCAN with a U was mostly too narrow, by up to 1.8 eV.", "r²SCAN+U can choose the wrong magnetic order, or give one to a crystal that really has none."], "caution": "Some of these results are doubtful; see the notes after them.", "structure": {"cell": {"a": 13.309, "b": 10.105, "c": 8.89, "beta": 107.51}, "sites": [["N", "4e", 0, 0.127, 0.25], ["H", "8f", 0.0373, 0.1867, 0.3422], ["H", "8f", 0.0523, 0.0655, 0.2184], ["H", "8f", 0.1404, 0.2756, 0.0438], ["H", "8f", 0.1456, 0.1276, 0.9934], ["Ni", "4e", 0, 0.7754, 0.25], ["Ga", "8f", 0.171, 0.4261, 0.5683], ["P", "4e", 0, 0.5008, 0.25], ["P", "8f", 0.211, 0.1267, 0.6797], ["O", "8f", 0.0575, 0.4085, 0.3853], ["O", "8f", 0.073, 0.4012, 0.6994], ["O", "8f", 0.1001, 0.1011, 0.687], ["O", "8f", 0.0987, 0.2036, 0.9814], ["O", "8f", 0.2053, 0.4086, 0.1609], ["O", "8f", 0.2274, 0.0411, 0.5458], ["O", "8f", 0.2365, 0.2724, 0.657]], "relaxed_in": "r²SCAN+U (U = 2.4 eV on Ni)", "starting_structure": "a calculated one from the Materials Project"}, "values": {"has_imaginary_modes": true, "most_imaginary_frequency_cm-1": -122, "most_imaginary_at": "q = (1/2, 1/2, 0)", "highest_frequency_cm-1": 3593, "optical_frequencies_at_gamma_cm-1": [-117, -112, 80, 84, 86, 87, 96, 97, 111, 117, 118, 120, 122, 124, 127, 130, 136, 142, 145, 149, 150, 154, 158, 160, 160, 165, 172, 173, 174, 176, 179, 187, 193, 197, 198, 199, 206, 206, 209, 217, 218, 218, 223, 225, 229, 232, 234, 234, 242, 242, 247, 257, 259, 268, 270, 277, 279, 308, 314, 314, 322, 325, 338, 344, 344, 346, 356, 362, 362, 365, 398, 406, 413, 423, 426, 431, 434, 444, 448, 450, 463, 489, 492, 495, 499, 517, 519, 521, 523, 542, 544, 546, 548, 549, 553, 558, 563, 563, 566, 576, 577, 581, 582, 641, 661, 666, 683, 684, 688, 706, 719, 720, 728, 787, 792, 802, 804, 962, 966, 977, 983, 991, 999, 1001, 1006, 1009, 1010, 1024, 1040, 1043, 1050, 1055, 1072, 1075, 1089, 1093, 1113, 1128, 1148, 1150, 1154, 1397, 1397, 1474, 1476, 1486, 1493, 1660, 1661, 1670, 1672, 1701, 1703, 1712, 1715, 3214, 3218, 3218, 3219, 3440, 3444, 3445, 3453, 3484, 3485, 3522, 3523, 3569, 3571, 3572, 3576], "highest_longitudinal_frequency_at_gamma_cm-1": 3593, "frequencies_at_zone_boundary_cm-1": {"q = (1/2, 1/2, 0)": [-122, -106, 48, 68, 72, 74, 88, 89, 91, 96, 97, 110, 111, 114, 116, 118, 123, 124, 134, 137, 137, 145, 146, 148, 150, 155, 159, 163, 166, 172, 176, 176, 180, 183, 189, 190, 195, 200, 202, 208, 209, 212, 214, 217, 220, 226, 229, 232, 233, 234, 235, 237, 245, 250, 254, 255, 260, 263, 271, 292, 306, 315, 326, 328, 335, 338, 343, 348, 349, 359, 360, 364, 369, 400, 405, 410, 423, 426, 435, 440, 441, 451, 453, 455, 492, 494, 497, 498, 517, 519, 528, 529, 538, 542, 545, 548, 548, 551, 563, 563, 564, 571, 575, 575, 583, 585, 651, 651, 670, 672, 690, 704, 710, 714, 722, 727, 791, 793, 801, 803, 965, 974, 980, 985, 996, 997, 1002, 1007, 1009, 1009, 1034, 1036, 1046, 1048, 1062, 1074, 1080, 1085, 1105, 1136, 1136, 1152, 1154, 1160, 1397, 1398, 1478, 1478, 1487, 1493, 1661, 1662, 1671, 1671, 1701, 1703, 1712, 1716, 3215, 3218, 3219, 3227, 3440, 3442, 3448, 3457, 3485, 3486, 3522, 3523, 3570, 3571, 3576, 3584], "q = (1, 0, 0)": [-117, -109, 56, 75, 75, 84, 85, 90, 93, 93, 97, 108, 109, 111, 113, 114, 121, 125, 128, 128, 132, 139, 145, 149, 157, 159, 163, 164, 166, 172, 176, 179, 179, 184, 186, 187, 190, 196, 204, 209, 210, 212, 217, 218, 220, 229, 229, 230, 232, 238, 238, 242, 247, 250, 251, 255, 264, 264, 267, 301, 304, 318, 330, 332, 344, 344, 345, 346, 352, 356, 361, 361, 368, 394, 406, 408, 423, 427, 431, 435, 442, 449, 449, 460, 490, 494, 495, 500, 512, 517, 528, 538, 540, 544, 545, 545, 547, 554, 556, 558, 563, 566, 566, 585, 586, 586, 641, 664, 665, 676, 689, 690, 704, 715, 730, 731, 793, 795, 797, 803, 977, 978, 979, 985, 995, 998, 1002, 1003, 1010, 1011, 1020, 1044, 1045, 1054, 1063, 1071, 1073, 1085, 1120, 1130, 1144, 1145, 1146, 1160, 1394, 1399, 1474, 1479, 1486, 1493, 1661, 1663, 1670, 1671, 1701, 1703, 1715, 1719, 3215, 3219, 3222, 3223, 3443, 3443, 3444, 3458, 3485, 3485, 3522, 3523, 3570, 3571, 3575, 3579], "q = (1/2, 1/2, 1/2)": [-114, -113, 54, 70, 75, 78, 83, 88, 88, 97, 101, 102, 106, 111, 120, 122, 124, 126, 133, 134, 142, 143, 144, 146, 156, 157, 158, 162, 166, 175, 175, 178, 182, 183, 187, 193, 200, 201, 204, 205, 210, 213, 213, 217, 218, 221, 222, 229, 230, 235, 238, 239, 246, 247, 250, 257, 270, 271, 276, 283, 312, 316, 322, 331, 332, 338, 345, 346, 357, 359, 363, 363, 382, 382, 400, 407, 419, 429, 440, 441, 444, 448, 449, 452, 492, 493, 496, 503, 515, 518, 529, 530, 542, 545, 546, 546, 549, 553, 557, 561, 563, 564, 575, 579, 583, 590, 651, 653, 666, 674, 690, 698, 710, 721, 722, 728, 790, 794, 800, 804, 970, 971, 978, 985, 997, 1000, 1001, 1009, 1018, 1020, 1025, 1029, 1049, 1053, 1056, 1071, 1076, 1089, 1118, 1124, 1143, 1146, 1150, 1159, 1398, 1398, 1475, 1479, 1490, 1491, 1660, 1663, 1671, 1671, 1701, 1702, 1713, 1714, 3216, 3218, 3219, 3223, 3441, 3444, 3445, 3456, 3485, 3485, 3523, 3523, 3569, 3572, 3575, 3581], "q = (0, 0, 1/2)": [-113, -113, 56, 56, 71, 71, 81, 81, 95, 95, 103, 103, 113, 113, 125, 125, 130, 130, 134, 134, 141, 141, 148, 148, 158, 158, 162, 162, 166, 166, 172, 172, 178, 178, 191, 191, 196, 196, 204, 204, 212, 212, 214, 214, 217, 217, 227, 227, 233, 233, 241, 241, 248, 248, 258, 258, 267, 267, 274, 274, 317, 317, 326, 326, 336, 336, 346, 346, 348, 348, 360, 360, 384, 384, 402, 402, 431, 431, 434, 434, 451, 451, 456, 456, 491, 491, 499, 499, 518, 518, 523, 523, 544, 544, 548, 548, 550, 550, 560, 560, 570, 570, 573, 573, 583, 583, 665, 665, 668, 668, 688, 688, 712, 712, 727, 727, 794, 794, 800, 800, 966, 966, 984, 984, 995, 995, 1008, 1008, 1017, 1017, 1034, 1034, 1049, 1049, 1072, 1072, 1089, 1089, 1113, 1113, 1140, 1140, 1156, 1156, 1398, 1398, 1475, 1475, 1491, 1491, 1661, 1661, 1671, 1671, 1702, 1702, 1713, 1713, 3215, 3215, 3219, 3219, 3441, 3441, 3455, 3455, 3484, 3484, 3524, 3524, 3569, 3569, 3575, 3575], "q = (1, 0, 1/2)": [-112, -112, 68, 68, 76, 76, 84, 84, 89, 89, 106, 106, 109, 109, 111, 111, 124, 124, 129, 129, 141, 141, 146, 146, 155, 155, 159, 159, 164, 164, 172, 172, 180, 180, 193, 193, 197, 197, 206, 206, 210, 210, 216, 216, 221, 221, 233, 233, 238, 238, 249, 249, 250, 250, 258, 258, 266, 266, 285, 285, 315, 315, 318, 318, 345, 345, 347, 347, 359, 359, 364, 364, 378, 378, 400, 400, 426, 426, 430, 430, 446, 446, 453, 453, 494, 494, 498, 498, 513, 513, 534, 534, 543, 543, 547, 547, 550, 550, 552, 552, 567, 567, 575, 575, 589, 589, 656, 656, 664, 664, 692, 692, 709, 709, 734, 734, 789, 789, 805, 805, 976, 976, 984, 984, 999, 999, 1004, 1004, 1018, 1018, 1028, 1028, 1043, 1043, 1061, 1061, 1086, 1086, 1126, 1126, 1138, 1138, 1157, 1157, 1398, 1398, 1476, 1476, 1490, 1490, 1662, 1662, 1671, 1671, 1702, 1702, 1716, 1716, 3217, 3217, 3223, 3223, 3441, 3441, 3450, 3450, 3485, 3485, 3523, 3523, 3571, 3571, 3576, 3576]}, "dispersion_cm-1": {"(ζ, 0, 0)": {"ζ = 0": [-117, -112, 0, 0, 0, 80, 84, 86, 87, 96, 102, 111, 118, 118, 120, 123, 124, "…", 3523, 3523, 3569, 3571, 3572, 3579], "ζ = 1/2*": [-117, -110, 43, 49, 69, 70, 84, 85, 94, 94, 102, 106, 108, 115, 118, "…", 3523, 3570, 3571, 3574, 3579], "ζ = 1": [-117, -109, 56, 75, 75, 84, 85, 90, 93, 93, 97, 108, 109, 111, 113, "…", 3523, 3570, 3571, 3575, 3579]}, "(0, ζ, 0)": {"ζ = 0": [-117, -112, 0, 0, 0, 80, 85, 86, 87, 96, 97, 111, 117, 118, 120, 122, 125, "…", 3523, 3569, 3571, 3576, 3593], "ζ = 5/12*": [-122, -106, 47, 53, 75, 80, 86, 87, 92, 93, 94, 95, 113, 114, 118, "…", 3523, 3570, 3570, 3576, 3589], "ζ = 1/2*": [-122, -106, 54, 62, 79, 84, 85, 88, 89, 92, 94, 95, 111, 114, 118, "…", 3523, 3570, 3571, 3576, 3587], "ζ = 1": [-117, -109, 56, 75, 75, 84, 85, 90, 93, 93, 97, 108, 109, 111, 113, "…", 3523, 3570, 3571, 3575, 3579]}, "(0, 0, ζ)": {"ζ = 0": [-114, -112, 0, 0, 0, 80, 84, 86, 87, 96, 98, 111, 118, 119, 120, 124, 124, "…", 3525, 3569, 3571, 3572, 3576], "ζ = 1/4*": [-114, -113, 33, 37, 61, 73, 76, 84, 90, 98, 101, 107, 115, 116, 120, "…", 3525, 3569, 3570, 3574, 3576], "ζ = 7/24*": [-114, -113, 38, 43, 69, 71, 77, 83, 90, 99, 101, 106, 114, 115, 121, "…", 3524, 3569, 3570, 3574, 3576], "ζ = 1/2": [-113, -113, 55, 55, 71, 71, 81, 81, 95, 95, 103, 103, 113, 113, 125, 125, 130, 130, 134, 134, 141, 141, 148, 148, 158, 158, 162, 162, 166, 166, "…", 3455, 3455, 3484, 3484, 3524, 3524, 3569, 3569, 3575, 3575]}}, "density_of_states": {"bin_width_cm-1": 200, "percent_of_modes": [20, 21, 18, 7, 4, 10, 1, 2, 5, 0, 0, 0, 0, 0, 0, 0, 2, 7], "percent_imaginary": 1.1}, "mean_frequency_cm-1": null, "zero_point_energy_meV_per_atom": null, "vibrational_entropy_J_per_K_mol_atoms": null, "isochoric_heat_capacity_J_per_K_mol_atoms": null}, "ground_state": {"method": "r²SCAN+U", "program": "our DFT code", "energy_above_hull_meV_per_atom": 0, "magnetic_order": "ferromagnetic", "kind_of_order_is_decided_in_this_method": false}, "notes_on_the_results": {"notes": ["There are imaginary modes at 6 of the 6 wavevectors that were calculated. The lowest calculated mode is 122i cm⁻¹ at q = (1/2, 1/2, 0). It has 83% of its kinetic energy on H. H moves furthest. So the crystal would distort at 0 K, unless zero-point motion prevents it. Heat can make such a structure stable, which harmonic phonons can't show.", "The sums over the modes don't count as values, since they need every mode to be real. With every imaginary mode, which is 1.1% of all, taken as a real one of the same size, the sums over the zone give a mean frequency of 827 cm⁻¹, a zero-point energy of 153.8 meV per atom, and at 298 K an entropy of 14.3 and a heat capacity of 14.0 J/(K·mol of atoms). The lowest gap in the spectrum runs from 468 to 489 cm⁻¹.", "The forces are those of its calculated ferromagnetic order at 0 K.", "The remaining notes are on the crystal's structure and ground state.", "The magnetic order is undecided, since the lowest states are too close to rank with confidence.", "The gap depends on the order: in r²SCAN+U and on the same k-points, another state, with opposed spins and no net moment, has a gap that is 0.05 eV wider."]}, "run_times": {"this_property": ["Our DFT code, r²SCAN+U single point, 398 runs (spin-polarised): from 25 s (58 atoms, 32 k-points) to 5.6 min (116 atoms, 16 k-points) on 16 vCPUs, summing to 13 h.", "Our DFT code, PBEsol+U single point (58 atoms, 18 k-points, spin-polarised): 18 s on 16 vCPUs (Intel Xeon).", "Our DFT code, PBEsol+U relaxation, 2 runs (58 atoms, spin-polarised): 57 s (72 k-points, 2 steps) and 1.8 min (18 k-points, 10 steps) on 16 vCPUs (Intel Xeon).", "Our DFT code, PBEsol+U single point with band energies, 2 runs (58 atoms, 72 k-points, spin-polarised): 58 s (bands at 40 k-points) and 98 s (bands at 69 k-points) on 16 vCPUs (Intel Xeon).", "Our DFT code, PBEsol+U DFPT permittivity and Born charges with their ground state (58 atoms, 18 k-points, further k-points of its own for the field's response, spin-polarised): 3.2 min on 16 vCPUs (Intel Xeon).", "phonopy, phonon spectrum and thermal properties from given force constants (58 atoms): 29 s on 4 vCPUs (AMD EPYC).", "phonopy, phonon density of states from given force constants (58 atoms): 8 s on 4 vCPUs (AMD EPYC).", "phonopy, phonon dispersion from given force constants (58 atoms): 2 s on 4 vCPUs (AMD EPYC).", "Together these used 206 vCPU-hours."]}}